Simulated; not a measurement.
{"formula": "VCrFe6", "space_group": "Pm-3", "property": "optical response and colour of a metal", "method": {"name": "r²SCAN", "program": "dft", "known_error": "In our tests on 21 metals, its reflectance near 633 nm missed the measured one by 4 percentage points in the median, but by 19 to 28 in copper, TiN and AuAl₂, and in an earlier test by 38 in VN."}, "notes": ["The spectrum is that of independent particles, without local fields or spin–orbit coupling. The free electrons' damping isn't calculated, but taken as 0.1 eV. The transitions between bands are smeared by 0.1 eV, and their lifetimes, which would smooth peaks and dips, are left out.", "A reflectance is a flat surface's at normal incidence, and the colour is that of its mirror reflection in daylight. They and ε are means over polarisations. The film is free-standing and has that mean ε, and the sunlight is AM1.5G. The sphere is far smaller than the wavelength, and a value for a range is a mean over photon energy. The dip is the lowest clear local minimum from 390 to 750 nm, and its place is only rough.", "These are the figures of the magnetic order that is given, and can change much with that order. The plasma energy and colour can be far off if the moments are false.", "The lowest plasmon is taken as the first energy at which ε₁ rises through zero with an ε₂ under 2, or under 5 if that zero is sharp. The strongest peak of energy loss can lie far higher. Over 8 eV ε₁ often grazes zero, so the plasmon can be many eV wide, and another zero could have counted. Its energy hasn't been tested against measurement.", "The remaining notes are on the crystal's structure and ground state.", "r²SCAN puts the magnetic metals Cr, Fe and Co too low in energy beside many of their compounds, so one that has been made can seem unstable, most of all where that element is among its competing phases.", "r²SCAN can give a metal moments that are too large, or that the real one lacks, and can choose the wrong order."], "structure": {"cell": {"a": 4.607}, "sites": [["V", "1a", 0, 0, 0], ["Cr", "1b", 0.5, 0.5, 0.5], ["Fe", "6f", 0.2506, 0, 0.5]], "relaxed_in": "r²SCAN", "starting_structure": "a calculated one from the Alexandria database"}, "values": {"unscreened_plasma_energy_of_free_electrons_eV": 3.76, "lowest_plasmon_eV": 11.43, "interband_onset_eV": null, "reflectance_percent": {"450 nm": 54, "550 nm": 62, "633 nm": 62, "650 nm": 61}, "permittivity_at_633_nm": {"ε1": 3.6, "ε2": 37}, "dip_in_reflectance": {"wavelength_nm": 440, "reflectance_percent": 54}, "interband_ε2": {"0.5 eV": 52, "0.75 eV": 37, "1 eV": 33, "1.25 eV": 27, "1.5 eV": 32, "2 eV": 36, "3 eV": 22, "5 eV": 7.8}, "colour_CIELAB": {"L*": 82, "a*": -1, "b*": 6, "C*": 6}, "sunlight_absorbed_by_an_opaque_piece_percent": 41, "daylight_through_a_10_nm_film_percent": 14, "absorption_of_a_small_sphere_in_water_um2_per_um3": {"400 to 700 nm": 10, "700 to 1350 nm": 3.5}, "mean_interband_ε2_from_800_to_2500_nm": 34}, "ground_state": {"method": "r²SCAN", "program": "dft", "energy_above_hull_meV_per_atom": 101, "magnetic_order": "ferrimagnetic"}, "notes_on_the_results": {"notes": ["The mean ε₁ first rises through zero at 0.73 eV, but with an ε₂ of 41 that is too damped to count as a plasmon. The lowest zero that is sharp, or has little loss, is the plasmon at 11.43 eV.", "Up to 8 eV, the mean ε₂ of the transitions between bands has local peaks of 38 at 1.8 eV and 5.5 at 7.4 eV. It is already over 1 at 0.3 eV, the lowest energy that is looked at, so no onset is given. A clear window, in which it stays under 1 just above the plasmon, is looked for only where the plasmon lies under 5 eV.", "The absorption of a small sphere of it in water has no strong, clear peak between 0.5 and 5 eV, but rises to 61 μm² per μm³ by 5 eV. The sphere's plasmon needs ε₁ near −3.5 and a small ε₂."]}, "run_times": {"this_property": ["r²SCAN single point with independent-particle optics (8 atoms, 1,024 k-points, 140 bands, k·p interpolation between the k-points, spin-polarised): 2.3 min on 4 vCPUs (AMD EPYC)."]}}